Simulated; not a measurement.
{"formula": "CoPt2", "space_group": "P-3m1", "property": "magnetic moments under pressure", "method": {"name": "r²SCAN, from cells of slightly less and more volume with the shape and atoms relaxed, at 0 K", "program": "dft", "known_error": "In our tests of r²SCAN on three strongly magnetic metals, the net moment's fall with pressure was within 12% of the measured one in two of them, but three times too small in YFe₂, and in 29 crystals whose d ln m/d ln V was 1 or more, another meta-GGA found no magnetic order in half, and typically differed by a factor of two in the rest."}, "notes": ["The values leave out spin–orbit coupling.", "The remaining notes are on the crystal's structure and ground state.", "r²SCAN puts the magnetic metals Cr, Fe and Co too low in energy beside many of their compounds, so one that has been made can seem unstable, most of all where that element is among its competing phases.", "r²SCAN can give a metal moments that are too large, or that the real one lacks, and can choose the wrong order."], "caution": "The crystal's structure or ground state is in some doubt; see the notes after the results.", "structure": {"cell": {"a": 2.715, "c": 6.654}, "sites": [["Co", "1a", 0, 0, 0], ["Pt", "2d", "1/3", "2/3", 0.3143]], "relaxed_in": "r²SCAN", "starting_structure": "a calculated one from the Alexandria database"}, "values": {"log_moment_slope_with_log_volume": 0.4, "hydrostatic_bulk_modulus_GPa": 230}, "ground_state": {"method": "r²SCAN", "program": "dft", "energy_above_hull_meV_per_atom": 40, "magnetic_order": "antiferromagnetic"}, "notes_on_the_results": {"notes": ["With 2% less and more volume (steps of 0.02 in ln V), and the shape and atoms relaxed, in the same magnetic order, the pressure changes by +4.88 and −4.32 GPa, which is a bulk modulus of 230 GPa. Each 1% of volume changes a by 0.28% and c by 0.44%.", "The integral of the spin density's size, which is 0.96 μB per atom, changes by −0.83% when squeezed and by +0.77% when stretched, so d ln m/d ln V is 0.40.", "The remaining notes are on the crystal's structure and ground state.", "The crystal lies 40 meV per atom above another structure of this formula, one from Alexandria in space group I4/mmm."]}, "run_times": {"this_property": ["r²SCAN relaxation in a fixed cell, 5 runs (6 atoms, 972 k-points, spin-polarised): from 13 s (1 step) to 18 s (3 steps) on 16 vCPUs (Intel Xeon), summing to 79 s."]}}